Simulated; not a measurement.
{"formula": "WCoB", "space_group": "Pnma", "property": "surface energy and work function", "of": {"face": "(2 1 0)", "termination": "B, with W at 0.20 Å beneath it as cut"}, "method": {"name": "r²SCAN on a slab", "program": "dft", "known_error": "In our r²SCAN tests, work functions were 0.2 eV too low on average and up to 0.7 (37 faces of 16 crystals), and five elements' mean surface energies within 21% of measurement; compounds' are untested."}, "notes": ["The slab has no spin, so any moment that Co would take up at the face is left out.", "The surface stress is rough: in our test on one face of a metal, it went from 0.8 to 1.9 N/m with the mesh and the thickness.", "The slab is bare and stoichiometric. A learned potential (PET-OMat) chose its cut and starting positions, from which r²SCAN relaxed it. A reconstruction may have been missed, and no other thickness was tried.", "The values leave out spin–orbit coupling."], "values": {"surface_energy_J_per_m2": 3.41, "work_function_eV": 5.01, "tensile_surface_stress_averaged_over_directions_N_per_m": 4.2, "outer_atoms_move_out_from_slab_middle_A": {"B": -0.1}}, "structure": {"cell": {"a": 5.696, "b": 3.232, "c": 6.572}, "sites": [["W", "4c", 0.027, 0.25, 0.1748], ["Co", "4c", 0.1425, 0.25, 0.5583], ["B", "4c", 0.2707, 0.25, 0.8748]], "relaxed_in": "r²SCAN", "starting_structure": "a measured one from the Crystallography Open Database", "slab": {"atoms": 60, "thickness_A": 10.7, "surface_cell": {"a": 6.57, "b": 8.62, "gamma": 90.0}}}, "ground_state": {"method": "r²SCAN", "program": "dft", "energy_above_hull_meV_per_atom": 0, "magnetic_order": "none"}, "notes_on_the_results": {"notes": ["The cut breaks 21.2 W–Co (2.57 to 2.67 Å), 14.1 Co–B (2.08 to 2.16 Å), 14.1 W–B (2.36 to 2.38 Å), 10.6 W–W (2.83 to 3.01 Å) and 3.5 Co–Co (2.42 Å) bonds per nm², for the two new faces together."]}, "run_times": {"this_property": ["The learned potential PET-OMat, first guess at the structure, which DFT may not use (12 atoms): 9 s on 4 vCPUs (Intel Xeon).", "The learned potential PET-OMat, screening and relaxations of candidate slabs, 3 runs (at most 112 atoms): from 41 s (1 face) to 3.5 min (13 faces) on 16 vCPUs (AMD EPYC), summing to 5.0 min.", "r²SCAN relaxation in a fixed cell (60 atoms, 30 k-points, cell with vacuum, 6 steps): 70 s on 16 vCPUs (AMD EPYC).", "r²SCAN relaxation in a fixed cell (24 atoms, 84 k-points, cell with vacuum, 5 steps): 1.8 min on 4 vCPUs (Intel Xeon Platinum 8375C).", "r²SCAN single point, 3 runs: from 23 s (12 atoms, 1,953 k-points) to 3.8 min (60 atoms, 63 k-points, cell with vacuum) on 16 vCPUs, summing to 4.6 min.", "r²SCAN single point (12 atoms, 1,700 k-points): 51 s on 4 vCPUs (Intel Xeon 6975P-C).", "r²SCAN relaxation in a fixed cell (24 atoms, 72 k-points, cell with vacuum, 6 steps): 52 s on 16 vCPUs (Intel Xeon).", "r²SCAN single point, 2 runs: 20 s (12 atoms, 1,836 k-points) and 34 s (24 atoms, 153 k-points, cell with vacuum) on 16 vCPUs.", "Together these used 3.5 vCPU-hours.", "These runs were for 3 cuts of its faces together."]}}